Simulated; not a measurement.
{"formula": "NaFe2Cl6", "space_group": "C2", "property": "band gap", "method": {"name": "HSE06, without phonons or spin–orbit coupling", "program": "dft", "known_error": "In our tests on 44 magnetic insulators of 3d metals, HSE06 missed the measured gap, mostly an edge of absorption, by 0.7 eV on average, and was usually too wide."}, "notes": ["Coordinates of k are in the reciprocal axes of the conventional cell.", "The remaining notes are on the crystal's structure and ground state.", "r²SCAN+U+rVV10 can choose the wrong magnetic order, or give one to a crystal that really has none.", "With a U, an order of the d orbitals can distort a crystal far more than it really does."], "caution": "The crystal's structure or ground state is in some doubt; see the notes after the results.", "values": {"band_gap_eV": 1.82, "gap_type": "indirect", "valence_top_at": "zone-boundary point k = (1, 0, 0)", "conduction_bottom_at": "zone-boundary point k = (0, 0, 0.5)", "least_direct_gap_eV": 1.89, "least_direct_gap_at": "zone-boundary point k = (0, 0, 0.5)", "sizes_of_the_largest_moments_within_atomic_spheres_μB": {"Fe": 3.92, "Cl": 0.17}}, "structure": {"cell": {"a": 12.719, "b": 11.504, "c": 6.485, "beta": 100.41}, "sites": [["Na", "2a", 0, 0, 0], ["Na", "2b", 0, 0.2057, 0.5], ["Fe", "4c", 0.1943, 0.5188, 0.5404], ["Fe", "4c", 0.2032, 0.6983, 0.031], ["Cl", "4c", 0.1172, 0.1849, 0.8862], ["Cl", "4c", 0.1168, 0.8413, 0.8436], ["Cl", "4c", 0.1295, 0.019, 0.3956], ["Cl", "4c", 0.1321, 0.3655, 0.3616], ["Cl", "4c", 0.1336, 0.6762, 0.3531], ["Cl", "4c", 0.1356, 0.5221, 0.8465]], "relaxed_in": "r²SCAN+U+rVV10 (U = 2.5 eV on Fe)", "starting_structure": "a calculated one from the Alexandria database"}, "ground_state": {"method": "r²SCAN+U+rVV10", "program": "dft", "energy_above_hull_meV_per_atom": 71, "band_gap_eV": 1.3, "magnetic_order": "antiferromagnetic", "kind_of_order_is_decided_in_this_method": false}, "notes_on_the_results": {"notes": ["The remaining notes are on the crystal's structure and ground state.", "The crystal's relaxation began in space group C2/c with 18 atoms in the primitive cell, and didn't keep that symmetry.", "The magnetic order is undecided, since the lowest states are too close to rank with confidence."]}, "run_times": {"this_property": ["HSE06 single point with band energies (18 atoms, 16 k-points, bands at 1 k-point, spin-polarised): 66 s on 32 vCPUs (AMD EPYC)."]}}